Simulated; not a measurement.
{"formula": "CsClO4", "space_group": "Pnma", "property": "electronic permittivity and Born charges", "method": {"name": "HSE06 perturbation theory, with the ions held, on the structure from r²SCAN", "program": "dft", "known_error": "In our tests of HSE06 on 19 crystals without moments, the electronic permittivity was typically 2% from the measured one, and at worst 35% too low."}, "notes": ["The indices and the reflectance, at normal incidence, hold well below the gap and above the vibrations, and the polarisability is by Clausius and Mossotti's relation. A single permittivity is a mean over directions, and the single index and the reflectance follow from the mean electronic permittivity. The principal indices are listed lowest first, and the birefringence is their spread.", "Tensors have x along a and y in the plane of a and b, and a Born tensor is that of the atom at its site's listed position, with a row for each direction of the field. An element's sites are numbered in the structure's order.", "The structure's stability wasn't tested in HSE06.", "The remaining notes are on the crystal's structure and ground state.", "The gap in r²SCAN is typically 20 to 30% too narrow, by our tests."], "values": {"electronic_permittivity": 2.15, "refractive_index": 1.47, "principal_refractive_indices": [1.463, 1.467, 1.467], "birefringence": 0.005, "reflectance_below_the_gap": 0.036, "electronic_polarisability_Å3_per_formula_unit": 7.68, "electronic_permittivity_tensor": [[2.15, 0, 0], [0, 2.15, 0], [0, 0, 2.14]], "born_charges_e": [{"site": "Cs", "mean": 1.35, "tensor": [[1.39, 0, -0.09], [0, 1.32, 0], [-0.06, 0, 1.33]]}, {"site": "Cl", "mean": 3.27, "tensor": [[3.21, 0, 0.1], [0, 3.38, 0], [-0.02, 0, 3.22]]}, {"site": "O1", "mean": -1.14, "tensor": [[-1.27, 0, 0.54], [0, -0.81, 0], [0.58, 0, -1.34]]}, {"site": "O2", "mean": -1.1, "tensor": [[-1.66, 0, 0.46], [0, -0.74, 0], [0.45, 0, -0.9]]}, {"site": "O3", "mean": -1.19, "tensor": [[-0.84, 0.09, -0.1], [0.08, -1.57, 0.52], [-0.06, 0.5, -1.16]]}]}, "measured": ["Measured: refractive index 1.479 (at 589 nm)."], "structure": {"cell": {"a": 9.943, "b": 5.951, "c": 7.856}, "sites": [["Cs", "4c", 0.187, 0.25, 0.1621], ["Cl", "4c", 0.0603, 0.25, 0.6962], ["O", "4c", 0.1644, 0.25, 0.5674], ["O", "4c", 0.4288, 0.25, 0.8815], ["O", "8d", 0.0752, 0.0515, 0.8026]], "relaxed_in": "r²SCAN", "starting_structure": "a calculated one from the Materials Project"}, "ground_state": {"method": "r²SCAN", "program": "dft", "energy_above_hull_meV_per_atom": 16, "magnetic_order": "none"}, "run_times": {"this_property": ["HSE06 single point (24 atoms, 8 k-points): 13 s on 16 vCPUs (AMD EPYC).", "HSE06 DFPT permittivity and Born charges with their ground state (24 atoms, 8 k-points, further k-points of its own for the field's response): 81 s on 16 vCPUs (AMD EPYC).", "Together these used 25 vCPU-minutes."]}}